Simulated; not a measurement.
{"formula": "CaV3O5", "space_group": "P2_1/m", "property": "orbital make-up of the electronic states", "method": {"name": "r²SCAN+U (U = 1 eV on V), with Löwdin's projections of the states", "program": "our DFT code", "known_error": "In our tests on eleven compounds of Cr to Ni, VASP's U, which acts on other orbitals than our DFT code's, gave the d states 1 to 9 points more of the valence edge, in one made the lowest empty state another band's, and moved the d states' centre up by up to 0.4 eV and the anion's p down by up to 0.6 in the five where those were compared, while another choice of orbitals often changes a share by 10 to 60% of itself."}, "notes": ["Our DFT code projects the states on free atoms' orbitals, made orthogonal by Löwdin's method, and our own script averages over energy, so counts and shares are approximate.", "A shell's centre is the mean energy of the middle 80% of its filled states, over all its element's atoms, and its marks are the means around their 10% and 90% points. Its count includes its share of the bonds, so a formally empty shell has one too.", "What a shell has below the lowest energy that is counted, as in the 2s bands of N, O and F, is left out, so its count can be short.", "Energies are from the valence-band top, and states are counted down to −12 eV. A shell may have gaps between its marks, so its centre is a mean and needn't be a level. Weight in a distant band can pull a mark far out, and the centre too.", "The U lowers the filled states of the shell that it acts on and raises the empty ones, so these figures depend on its size.", "The shares of the highest filled and the lowest empty state are means over any states that are degenerate with them. Those within 0.3 eV can differ, since a flatter band nearby can outweigh that state.", "The rest of the states lies in shells that aren't named, such as most elements' outer s, or in no orbital, as between the atoms. Most metals' empty p shells aren't projected on, so their neighbours' counts and shares take in part of that weight.", "The empty d shell of Ca is projected on for the shares, and not for the counts.", "The d shell of Ca is wide enough to take in part of the neighbours' states, so its weight in the filled states can be too high.", "The remaining notes are on the crystal's structure and ground state.", "In our tests on oxides, the gap in r²SCAN with a U missed measured ones by 0.5 eV on average, and was about as often too wide as too narrow.", "r²SCAN+U can choose the wrong magnetic order, or give one to a crystal that really has none.", "With a U, an order of the d orbitals can distort a crystal far more than it really does."], "caution": "The crystal's structure or ground state is in some doubt; see the notes after the results.", "values": {"filled_shells": {"V 3d": {"electrons_per_atom": 3.3, "centre_eV": -2.54, "lower_mark_eV": -6.3, "upper_mark_eV": -0.2}, "O 2p": {"electrons_per_atom": 5.1, "centre_eV": -5.04, "lower_mark_eV": -6.7, "upper_mark_eV": -3.2}}, "shares_within_0.3_eV_of_the_valence_band_top_percent": {"V 3d": 83, "O 2p": 15, "Ca 3d": 1, "the rest": 1}, "shares_within_0.3_eV_of_the_conduction_band_bottom_percent": {"V 3d": 89, "O 2p": 10, "Ca 3d": 1, "the rest": 1}, "shares_of_the_highest_filled_state_percent": {"V 3d": 84, "O 2p": 14, "the rest": 1}, "shares_of_the_lowest_empty_state_percent": {"V 3d": 82, "O 2p": 16, "Ca 3d": 1, "the rest": 1}}, "structure": {"cell": {"a": 3.021, "b": 12.601, "c": 5.171, "beta": 105.33}, "sites": [["Ca", "2e", 0.4722, 0.25, 0.9639], ["V", "2a", 0, 0, 0], ["V", "4f", 0.2716, 0.6089, 0.539], ["O", "2e", 0.8116, 0.25, 0.619], ["O", "4f", 0.0904, 0.1408, 0.2037], ["O", "4f", 0.3643, 0.0485, 0.7135]], "relaxed_in": "r²SCAN+U (U = 1 eV on V)", "starting_structure": "a calculated one from the Open Quantum Materials Database"}, "ground_state": {"method": "r²SCAN+U", "program": "our DFT code", "energy_above_hull_meV_per_atom": 16, "magnetic_order": "antiferromagnetic"}, "notes_on_the_results": {"notes": ["The remaining notes are on the crystal's structure and ground state.", "The crystal's relaxation began in space group Cmcm with 18 atoms in the primitive cell, and didn't keep that symmetry.", "The electrons with a U may settle in several states, and this is the lowest that a search found in this cell."]}, "run_times": {"this_property": ["Our DFT code, r²SCAN+U single point with density of states, 2 runs (36 atoms, 90 k-points, 550-point k-mesh for the density of states, spin-polarised): 4.0 to 7.8 min each on 16 vCPUs.", "Of these, the runs added for the analysis of the shells (methods run: r²SCAN+U) used 2.1 vCPU-hours.", "Of these, the runs added for the analysis of the band edges (methods run: r²SCAN+U) used 64 vCPU-minutes.", "A calculation may also rest on runs that weren't added for it."]}}